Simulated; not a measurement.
{"formula": "VN", "space_group": "Fm-3m", "property": "the elastic constants, and the bulk, shear and Young's moduli", "method": {"name": "small strains, starting from the crystal as relaxed in LDA", "program": "our DFT code", "run_in": "LDA", "as_run": ["Our DFT code strained the relaxed crystal, in LDA."], "in_general": "The cell is strained slightly along each independent direction, its atoms are relaxed, and the elastic constants are read from the stresses, in the ground state's own method and magnetic order. The moduli are Hill's means for a dense polycrystal at 0 K. They say how a perfect crystal gives at first, and nothing of when it yields or breaks. Our DFT code, VASP or ABINIT gives the forces and stresses, and our own scripts fit the constants to them. Outside our DFT code they also relax the atoms, and they correct VASP's stress for its cutoff."}, "notes": ["Our DFT code strained the relaxed crystal, in LDA."], "structure": {"cell": {"a": 4.042}, "sites": [["V", "4a", 0, 0, 0], ["N", "4b", 0.5, 0.5, 0.5]], "relaxed_in": "LDA", "starting_structure": "a measured one from the Crystallography Open Database"}, "values": {"bulk_modulus_in_GPa": 369, "shear_modulus_in_GPa": 181, "Young's_modulus_in_GPa": 466}, "notes_on_the_results": {"notes": ["Elastic constants in GPa (atoms relaxed under strains of about 2%): C₁₁ = 735, C₁₂ = 186, C₄₄ = 136.", "A polycrystal, by Hill's mean: bulk modulus 369 GPa, shear modulus 181 GPa, Young's modulus 466 GPa, Poisson's ratio 0.29."]}, "run_times": {"this_calculation": ["Our DFT code, LDA relaxation in a fixed cell for the elastic constants, 2 runs (2 atoms, 28×28×28 k-mesh, 1 step): 12 to 22 s each on 16 vCPUs (Intel Xeon)."]}}